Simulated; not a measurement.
{"material": "Pd(001) on YAlO₃(001) (orthorhombic perovskite structure)", "family": "metal films on oxides and halides", "design": {"metal": "Pd(001)", "substrate": "YAlO3(001)"}, "interface": "Pd(001) on YAlO₃(001) (orthorhombic perovskite structure)", "metal_structure": "fcc", "model": "A clean film on a clean face, at 0 K. It is strained to a common cell with at least six of its atoms to a layer, and never to a smaller one or a multiple of that, even where the two lattices match, so it usually meets the face at many different sites. The work of adhesion is the work to part them, or twice the metal's surface energy if that is less. The contact angle follows from it by the Young–Dupré equation.", "method": "r²SCAN+rVV10 with PAW at 450 eV, in the DFT code. The learned potential PET-MAD searched for the face's reconstruction and the film's placing, and DFT relaxed the lowest that it found, with the ceramic's lower half held and the film's outer layers rigid. There is no dipole correction. Each material's crystal and surface energy, and an insulator's band edges, were calculated once beforehand, and aren't among this design's timed runs.", "check_against_measurements": {"summary": "The work of adhesion was compared with published wetting, mostly read at second hand (Harding 1970, Ogino 1973, Li 1992, Gladkikh 2015, and others). Nearly all is of liquid drops, whose works were divided by 0.78, the median ratio of the liquids' measured tensions to the calculated surface energies. On 46 pairs, changes were 0.73 J/m² off, against 0.84 for predicting none, but changes of substrate alone were no better than predicting none, and Fe, Co and Ni on silica came out about 1 J/m² too low. So the least change is supported only for a change of metal. A single contact angle, fitted to all pairs, does better, at 0.60. Pairs that reacted in the laboratory were left out, though some are allowed here, such as Ti on MgO. The angle was not scored, and the height and the barrier are unchecked. Three pairs that were found later, on Y₂O₃ and BaTiO₃, were missed by 0.4 to 0.6 J/m², and leave those figures nearly as they are. Only 16 of the listed crystals were compared, so the rest are unchecked, as are films of Sb, Bi and compounds.", "properties": {"work of adhesion": {"bar": "missed, with an error in a change of 0.73 J/m² where at most 0.45 was allowed, and 73% of signs right where 80% were needed", "least_change_taken_as_resolved": "0.8 J/m²"}}, "failed": {"a work of adhesion's change between two substrates": "an error in a change of 0.68 J/m², against a bar of 0.45 and 0.60 for predicting no change"}}, "work_of_adhesion_J_per_m2": 1.54, "work_to_part_J_per_m2": 1.54, "work_to_part_before_sides_relax_J_per_m2": 1.78, "work_to_part_by_PET_MAD_J_per_m2": 1.08, "given_back_as_sides_relax_J_per_m2": {"film": 0.05, "ceramic": 0.19}, "contact_angle_degrees": 106, "metal_surface_energy_J_per_m2": 2.1, "ceramic_surface_energy_mean_of_both_faces_J_per_m2": 2.05, "first_layer_above_highest_ceramic_atom_angstrom": 1.85, "first_layer_to_nearest_ceramic_atom": {"Pd–O": {"least_angstrom": 2.04, "mean_angstrom": 2.58, "film_atoms": 16, "film_atoms_near_the_least": 8, "near_means_within_angstrom": 0.35}, "Pd–Y": {"least_angstrom": 2.88, "mean_angstrom": 3.12, "film_atoms": 16, "film_atoms_near_the_least": 12, "near_means_within_angstrom": 0.35}, "Pd–Al": {"least_angstrom": 3.04, "mean_angstrom": 3.32, "film_atoms": 16, "film_atoms_near_the_least": 12, "near_means_within_angstrom": 0.35}}, "in_the_top_angstrom_of_a_cell_of_the_bare_face": "3 O, 2 Y and 2 Al", "area_angstrom2": 117.3, "film_principal_strains": [0.0033, -0.0351], "angle_as_laid_between_film_shortest_in_plane_bond_and_face_shortest_repeat_degrees": 0.0, "k_mesh": [5, 1, 1], "electron_barrier_with_HSE06_edges_eV": 4.15, "ceramic_HSE06_gap_on_its_mesh_eV": 7.38, "barrier_range_over_the_middle_atoms_eV": 0.6, "barrier_definition": "The bulk's HSE06 conduction edge, lined up on the electrostatic potential at the slab's middle atoms, less the slab's r²SCAN+rVV10 Fermi level. The range is the span of those atoms' line-ups. That span is between single sites of a thin, relaxed slab, and isn't the mean's error. In 173 test designs the innermost atoms alone moved the mean by at most about 0.25 eV.", "bulk_HSE06_and_r2SCAN_edges_seconds_on_16_CPUs": 37, "crystals": ["YAlO₃ is indexed in Pnma, with a = 5.310 Å, b = 7.362 Å, c = 5.168 Å, as DFT relaxed it. It started from the Materials Project's entry mp-3792, which PET-MAD relaxed first."], "structure_relaxed_by_PET_MAD": {"cell_angstrom": [[5.31, 0.0, 0.0], [0.0, 22.086, 0.0], [0.0, 0.0, 28.47]], "elements": ["O", "O", "O", "O", "O", "O", "O", "O", "O", "Y", "Y", "Y", "Al", "Al", "Al", "Al", "Al", "Al", "Y", "Y", "Y", "O", "O", "O", "O", "O", "O", "O", "O", "O", "O", "O", "O", "O", "O", "O", "O", "O", "O", "Y", "Y", "Y", "Al", "Al", "Al", "Al", "Al", "Al", "Y", "Y", "Y", "O", "O", "O", "O", "O", "O", "O", "O", "O", "O", "O", "O", "O", "O", "O", "O", "O", "O", "Y", "Y", "Y", "Al", "Al", "Al", "Al", "Al", "Al", "Y", "Y", "Y", "O", "O", "O", "O", "O", "O", "O", "O", "O", "O", "O", "O", "O", "O", "O", "O", "O", "O", "Y", "Y", "Y", "Al", "Al", "Al", "Al", "Al", "Al", "Y", "Y", "Y", "O", "O", "O", "O", "O", "O", "O", "O", "O", "Pd", "Pd", "Pd", "Pd", "Pd", "Pd", "Pd", "Pd", "Pd", "Pd", "Pd", "Pd", "Pd", "Pd", "Pd", "Pd", "Pd", "Pd", "Pd", "Pd", "Pd", "Pd", "Pd", "Pd", "Pd", "Pd", "Pd", "Pd", "Pd", "Pd", "Pd", "Pd", "Pd", "Pd", "Pd", "Pd", "Pd", "Pd", "Pd", "Pd", "Pd", "Pd", "Pd", "Pd", "Pd", "Pd", "Pd", "Pd", "Pd", "Pd", "Pd", "Pd", "Pd", "Pd", "Pd", "Pd", "Pd", "Pd", "Pd", "Pd", "Pd", "Pd", "Pd", "Pd"], "positions_angstrom": [[4.372, 0.128, 5.5], [4.372, 7.49, 5.5], [4.372, 14.852, 5.5], [4.372, 3.552, 5.5], [4.372, 10.914, 5.5], [4.372, 18.276, 5.5], [2.663, 5.521, 6.019], [2.663, 12.883, 6.019], [2.663, 20.245, 6.019], [0.112, 1.84, 6.329], [0.112, 9.202, 6.329], [0.112, 16.564, 6.329], [2.821, 22.036, 6.464], [2.821, 7.311, 6.464], [2.821, 14.673, 6.464], [2.821, 3.731, 6.464], [2.821, 11.093, 6.464], [2.821, 18.455, 6.464], [5.104, 5.521, 6.278], [5.104, 12.883, 6.278], [5.104, 20.245, 6.278], [2.458, 1.84, 6.543], [2.458, 9.202, 6.543], [2.458, 16.564, 6.543], [1.14, 3.955, 7.418], [1.14, 11.317, 7.418], [1.14, 18.679, 7.418], [1.14, 7.088, 7.418], [1.14, 14.45, 7.418], [1.14, 21.812, 7.418], [3.743, 7.078, 8.01], [3.743, 14.44, 8.01], [3.743, 21.802, 8.01], [3.744, 3.965, 8.01], [3.744, 11.327, 8.01], [3.744, 18.689, 8.01], [5.176, 1.84, 8.546], [5.176, 9.202, 8.546], [5.176, 16.564, 8.546], [2.369, 5.521, 8.914], [2.369, 12.883, 8.914], [2.369, 20.245, 8.914], [0.015, 22.085, 8.976], [0.015, 7.361, 8.976], [0.015, 14.723, 8.976], [0.015, 3.682, 8.976], [0.015, 11.044, 8.976], [0.015, 18.406, 8.976], [2.898, 1.84, 9.026], [2.898, 9.202, 9.026], [2.898, 16.564, 9.026], [0.138, 5.521, 9.398], [0.138, 12.884, 9.398], [0.138, 20.246, 9.398], [1.557, 3.358, 10.051], [1.557, 10.72, 10.051], [1.557, 18.082, 10.051], [1.557, 0.323, 10.051], [1.557, 7.685, 10.051], [1.557, 15.048, 10.051], [4.221, 0.323, 10.545], [4.205, 7.702, 10.521], [4.213, 15.055, 10.545], [4.205, 3.34, 10.52], [4.221, 10.72, 10.545], [4.213, 18.074, 10.545], [2.799, 5.522, 11.14], [2.8, 12.877, 11.165], [2.8, 20.252, 11.164], [0.263, 1.859, 11.524], [0.263, 9.185, 11.524], [0.261, 16.565, 11.54], [2.661, 22.092, 11.603], [2.646, 7.349, 11.591], [2.654, 14.715, 11.607], [2.647, 3.694, 11.591], [2.661, 11.036, 11.602], [2.654, 18.416, 11.607], [5.027, 5.523, 11.612], [5.037, 12.867, 11.619], [5.036, 20.264, 11.618], [2.523, 1.834, 12.022], [2.522, 9.209, 12.021], [2.519, 16.565, 12.051], [1.029, 3.936, 12.499], [1.094, 11.353, 12.618], [1.061, 18.73, 12.581], [1.031, 7.107, 12.501], [1.062, 14.4, 12.582], [1.093, 21.776, 12.616], [3.741, 7.106, 13.158], [3.758, 14.408, 13.193], [3.769, 21.83, 13.208], [3.74, 3.94, 13.157], [3.768, 11.299, 13.209], [3.757, 18.723, 13.195], [5.168, 1.874, 13.886], [5.169, 9.173, 13.887], [5.136, 16.566, 13.85], [2.846, 5.523, 14.577], [2.47, 12.849, 14.339], [2.472, 20.281, 14.346], [0.102, 22.096, 14.129], [0.141, 7.291, 14.054], [0.068, 14.675, 14.115], [0.14, 3.755, 14.052], [0.102, 11.036, 14.131], [0.069, 18.456, 14.114], [2.884, 1.893, 14.244], [2.882, 9.154, 14.244], [2.891, 16.567, 14.282], [-0.106, 5.523, 14.498], [0.03, 12.847, 14.628], [0.03, 20.284, 14.632], [1.681, 3.604, 15.005], [1.634, 10.8, 15.132], [1.645, 18.239, 15.005], [1.636, 0.247, 15.122], [1.679, 7.443, 15.01], [1.647, 14.893, 15.001], [1.779, 20.648, 17.113], [1.68, 17.928, 17.021], [1.689, 15.17, 17.02], [1.783, 12.449, 17.104], [1.633, 9.687, 17.02], [1.641, 6.903, 17.021], [1.636, 4.102, 17.018], [1.639, 23.408, 17.016], [4.438, 20.636, 16.796], [4.333, 17.911, 16.909], [4.342, 15.211, 16.905], [4.441, 12.49, 16.799], [4.3, 9.711, 16.963], [4.301, 6.949, 16.96], [4.297, 4.085, 16.959], [4.305, 23.411, 16.962], [3.06, 22.049, 19.006], [3.061, 19.298, 19.012], [2.996, 16.552, 19.003], [3.064, 13.804, 19.006], [3.054, 11.054, 19.01], [3.002, 8.292, 19.003], [2.986, 5.51, 18.994], [3.002, 2.726, 19.002], [0.365, 22.044, 19.028], [0.372, 19.298, 19.021], [0.336, 16.555, 19.0], [0.376, 13.811, 19.018], [0.362, 11.067, 19.026], [0.34, 8.306, 19.017], [0.332, 5.511, 18.993], [0.34, 2.718, 19.016], [1.692, 20.694, 21.024], [1.692, 17.934, 21.024], [1.692, 15.173, 21.024], [1.692, 12.412, 21.024], [1.692, 9.651, 21.024], [1.692, 6.891, 21.024], [1.692, 4.13, 21.024], [1.692, 23.455, 21.024], [4.347, 20.694, 21.024], [4.347, 17.934, 21.024], [4.347, 15.173, 21.024], [4.347, 12.412, 21.024], [4.347, 9.651, 21.024], [4.347, 6.891, 21.024], [4.347, 4.13, 21.024], [4.347, 23.455, 21.024], [3.02, 22.075, 22.97], [3.02, 19.314, 22.97], [3.02, 16.553, 22.97], [3.02, 13.792, 22.97], [3.02, 11.032, 22.97], [3.02, 8.271, 22.97], [3.02, 5.51, 22.97], [3.02, 2.749, 22.97], [0.364, 22.075, 22.97], [0.364, 19.314, 22.97], [0.364, 16.553, 22.97], [0.364, 13.792, 22.97], [0.364, 11.032, 22.97], [0.364, 8.271, 22.97], [0.364, 5.51, 22.97], [0.364, 2.749, 22.97]]}, "structure_relaxed_by_DFT": {"cell_angstrom": [[5.31, 0.0, 0.0], [0.0, 22.086, 0.0], [0.0, 0.0, 28.47]], "elements": ["O", "O", "O", "O", "O", "O", "O", "O", "O", "Y", "Y", "Y", "Al", "Al", "Al", "Al", "Al", "Al", "Y", "Y", "Y", "O", "O", "O", "O", "O", "O", "O", "O", "O", "O", "O", "O", "O", "O", "O", "O", "O", "O", "Y", "Y", "Y", "Al", "Al", "Al", "Al", "Al", "Al", "Y", "Y", "Y", "O", "O", "O", "O", "O", "O", "O", "O", "O", "O", "O", "O", "O", "O", "O", "O", "O", "O", "Y", "Y", "Y", "Al", "Al", "Al", "Al", "Al", "Al", "Y", "Y", "Y", "O", "O", "O", "O", "O", "O", "O", "O", "O", "O", "O", "O", "O", "O", "O", "O", "O", "O", "Y", "Y", "Y", "Al", "Al", "Al", "Al", "Al", "Al", "Y", "Y", "Y", "O", "O", "O", "O", "O", "O", "O", "O", "O", "Pd", "Pd", "Pd", "Pd", "Pd", "Pd", "Pd", "Pd", "Pd", "Pd", "Pd", "Pd", "Pd", "Pd", "Pd", "Pd", "Pd", "Pd", "Pd", "Pd", "Pd", "Pd", "Pd", "Pd", "Pd", "Pd", "Pd", "Pd", "Pd", "Pd", "Pd", "Pd", "Pd", "Pd", "Pd", "Pd", "Pd", "Pd", "Pd", "Pd", "Pd", "Pd", "Pd", "Pd", "Pd", "Pd", "Pd", "Pd", "Pd", "Pd", "Pd", "Pd", "Pd", "Pd", "Pd", "Pd", "Pd", "Pd", "Pd", "Pd", "Pd", "Pd", "Pd", "Pd"], "positions_angstrom": [[4.372, 0.128, 5.5], [4.372, 7.49, 5.5], [4.372, 14.852, 5.5], [4.372, 3.552, 5.5], [4.372, 10.914, 5.5], [4.372, 18.276, 5.5], [2.663, 5.521, 6.019], [2.663, 12.883, 6.019], [2.663, 20.245, 6.019], [0.112, 1.84, 6.329], [0.112, 9.202, 6.329], [0.112, 16.564, 6.329], [2.821, 22.036, 6.464], [2.821, 7.311, 6.464], [2.821, 14.673, 6.464], [2.821, 3.731, 6.464], [2.821, 11.093, 6.464], [2.821, 18.455, 6.464], [5.104, 5.521, 6.278], [5.104, 12.883, 6.278], [5.104, 20.245, 6.278], [2.458, 1.84, 6.543], [2.458, 9.202, 6.543], [2.458, 16.564, 6.543], [1.14, 3.955, 7.418], [1.14, 11.317, 7.418], [1.14, 18.679, 7.418], [1.14, 7.088, 7.418], [1.14, 14.45, 7.418], [1.14, 21.812, 7.418], [3.743, 7.078, 8.01], [3.743, 14.44, 8.01], [3.743, 21.802, 8.01], [3.744, 3.965, 8.01], [3.744, 11.327, 8.01], [3.744, 18.689, 8.01], [5.176, 1.84, 8.546], [5.176, 9.202, 8.546], [5.176, 16.564, 8.546], [2.369, 5.521, 8.914], [2.369, 12.883, 8.914], [2.369, 20.245, 8.914], [0.015, 22.085, 8.976], [0.015, 7.361, 8.976], [0.015, 14.723, 8.976], [0.015, 3.682, 8.976], [0.015, 11.044, 8.976], [0.015, 18.406, 8.976], [2.898, 1.84, 9.026], [2.898, 9.202, 9.026], [2.898, 16.564, 9.026], [0.138, 5.521, 9.398], [0.138, 12.884, 9.398], [0.138, 20.246, 9.398], [1.557, 3.358, 10.051], [1.557, 10.72, 10.051], [1.557, 18.082, 10.051], [1.557, 0.323, 10.051], [1.557, 7.685, 10.051], [1.557, 15.048, 10.051], [4.22, 0.323, 10.536], [4.207, 7.697, 10.516], [4.211, 15.053, 10.537], [4.207, 3.344, 10.517], [4.22, 10.719, 10.536], [4.212, 18.076, 10.537], [2.796, 5.521, 11.137], [2.795, 12.875, 11.157], [2.795, 20.252, 11.159], [0.262, 1.858, 11.524], [0.263, 9.184, 11.521], [0.264, 16.563, 11.528], [2.66, 22.092, 11.592], [2.649, 7.348, 11.585], [2.654, 14.714, 11.601], [2.648, 3.694, 11.586], [2.659, 11.037, 11.592], [2.655, 18.412, 11.601], [5.027, 5.52, 11.608], [5.03, 12.863, 11.614], [5.03, 20.263, 11.614], [2.526, 1.835, 12.01], [2.527, 9.206, 12.008], [2.521, 16.564, 12.043], [1.039, 3.944, 12.505], [1.093, 11.348, 12.597], [1.064, 18.734, 12.565], [1.039, 7.098, 12.502], [1.062, 14.395, 12.561], [1.095, 21.776, 12.602], [3.748, 7.101, 13.142], [3.756, 14.404, 13.176], [3.768, 21.826, 13.186], [3.748, 3.939, 13.143], [3.768, 11.301, 13.185], [3.758, 18.72, 13.176], [5.164, 1.866, 13.872], [5.163, 9.174, 13.872], [5.138, 16.562, 13.83], [2.822, 5.519, 14.526], [2.462, 12.846, 14.316], [2.452, 20.279, 14.3], [0.102, 22.089, 14.109], [0.142, 7.293, 14.049], [0.079, 14.674, 14.085], [0.142, 3.748, 14.052], [0.105, 11.038, 14.105], [0.077, 18.447, 14.088], [2.885, 1.879, 14.225], [2.885, 9.161, 14.221], [2.898, 16.561, 14.271], [-0.119, 5.521, 14.508], [0.032, 12.846, 14.604], [0.031, 20.278, 14.605], [1.684, 3.588, 14.996], [1.639, 10.808, 15.091], [1.652, 18.237, 14.975], [1.638, 0.23, 15.096], [1.684, 7.451, 14.992], [1.652, 14.886, 14.975], [1.744, 20.67, 17.069], [1.688, 17.944, 16.993], [1.644, 15.189, 16.994], [1.729, 12.459, 17.076], [1.67, 9.708, 16.975], [1.668, 6.92, 17.002], [1.679, 4.147, 17.004], [1.654, 23.427, 16.978], [4.402, 20.625, 16.744], [4.342, 17.894, 16.889], [4.305, 15.186, 16.891], [4.388, 12.446, 16.755], [4.334, 9.666, 16.929], [4.326, 6.911, 16.932], [4.335, 4.076, 16.926], [4.32, 23.406, 16.926], [3.049, 22.056, 18.954], [3.051, 19.312, 18.957], [3.008, 16.558, 18.966], [3.034, 13.805, 18.964], [3.057, 11.06, 18.946], [3.011, 8.298, 18.957], [3.007, 5.51, 18.958], [3.01, 2.725, 18.956], [0.352, 22.05, 18.974], [0.361, 19.303, 18.972], [0.353, 16.551, 18.963], [0.344, 13.799, 18.974], [0.358, 11.051, 18.979], [0.353, 8.296, 18.973], [0.356, 5.51, 18.957], [0.352, 2.722, 18.969], [1.692, 20.695, 20.957], [1.692, 17.935, 20.957], [1.692, 15.174, 20.957], [1.692, 12.413, 20.957], [1.692, 9.652, 20.957], [1.692, 6.892, 20.957], [1.692, 4.131, 20.957], [1.692, 23.456, 20.957], [4.347, 20.695, 20.957], [4.347, 17.935, 20.957], [4.347, 15.174, 20.957], [4.347, 12.413, 20.957], [4.347, 9.652, 20.957], [4.347, 6.892, 20.957], [4.347, 4.131, 20.957], [4.347, 23.456, 20.957], [3.019, 22.076, 22.903], [3.019, 19.315, 22.903], [3.019, 16.554, 22.903], [3.019, 13.793, 22.903], [3.019, 11.033, 22.903], [3.019, 8.272, 22.903], [3.019, 5.511, 22.903], [3.019, 2.75, 22.903], [0.364, 22.076, 22.903], [0.364, 19.315, 22.903], [0.364, 16.554, 22.903], [0.364, 13.793, 22.903], [0.364, 11.033, 22.903], [0.364, 8.272, 22.903], [0.364, 5.511, 22.903], [0.364, 2.75, 22.903]]}, "run_times": ["search of a film's placings with PET-MAD (184 atoms): 113 s on 16 vCPUs (Intel Xeon).", "r²SCAN+rVV10 relaxation of a slab, 5 runs (64 to 184 atoms): 49 to 402 s each on 16 vCPUs (AMD EPYC).", "r²SCAN+rVV10 levels of a slab (184 atoms): 191 s on 16 vCPUs (Intel Xeon)."]}